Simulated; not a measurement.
{"formula": "Na2YBiS4", "space_group": "P2/m", "property": "spin–orbit splittings at the band edges", "method": {"name": "r²SCAN with spin–orbit coupling", "program": "dft", "known_error": "In our tests on 11 semiconductors with no atom heavier than tellurium, r²SCAN's split-off energies were typically 5% under the measured ones (in Carrier and Wei, arXiv:cond-mat/0403409), while its gaps are usually too narrow, and its spin splittings have had only one test against measurement (Sakano et al., arXiv:1205.3005)."}, "notes": ["The bands, and so the gap, were made self-consistent with spin–orbit coupling, with no atom moved.", "The crystal has an inversion, which with time reversal keeps every level twofold, so no band's spins are split.", "Coordinates of k are in the reciprocal axes of the conventional cell.", "The remaining notes are on the crystal's structure and ground state.", "Without spin–orbit coupling, the gap in r²SCAN of a compound of Pb, Bi or Po can be far wider than the real one, as it is in PbTe and Bi₂Te₃.", "With spin–orbit coupling a gap in r²SCAN is usually too narrow, so it needn't be nearer the real one than the gap without."], "structure": {"cell": {"a": 6.982, "b": 4.008, "c": 7.053, "beta": 109.15}, "sites": [["Na", "1a", 0, 0, 0], ["Na", "1e", 0.5, 0.5, 0], ["Y", "1f", 0, 0.5, 0.5], ["Bi", "1g", 0.5, 0, 0.5], ["S", "2m", 0.2375, 0, 0.7299], ["S", "2n", 0.2476, 0.5, 0.2646]], "relaxed_in": "r²SCAN", "starting_structure": "a calculated one from the Alexandria database"}, "values": {"r²SCAN_gap_without_the_coupling_eV": 2.42, "r²SCAN_gap_with_the_coupling_eV": 1.92, "valence_top_at": "zone-boundary point k = (0, 0.5, 0)", "conduction_bottom_at": "zone-boundary point k = (0, 0, 0.5)", "valence_spin_splitting_meV": 0, "valence_spin_splitting_coefficient_α_eV_Å": 0, "conduction_spin_splitting_meV": 0, "conduction_spin_splitting_coefficient_α_eV_Å": 0}, "ground_state": {"method": "r²SCAN", "program": "dft", "energy_above_hull_meV_per_atom": 1, "magnetic_order": "none"}, "notes_on_the_results": {"notes": ["Without the coupling, neither edge is a threefold level that lies clear of the other bands, so no split-off energy is given."]}, "run_times": {"this_property": ["r²SCAN+SOC single point with band energies (8 atoms, 54 k-points, with a search for the band edges over many further k-points): 7 s on 16 vCPUs (AMD EPYC)."]}}